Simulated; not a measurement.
{"series": "Loss of NH3 from Cu(NH3)Z as a neutral molecule, in the gas", "what_changes": "the ligand Z, which stays", "about": "These values are gathered from the members' own records, and the series may have further members that aren't given here. A pair of members is compared in the methods that have both. The methods disagree on it if two put it in opposite orders, each by more than any stated margin, and it's otherwise too close to tell if one is within that margin. Signs are counted likewise. A percentage is null where the mean size is within the margin. Agreement between methods doesn't show that they're right.", "quantities": [{"quantity": "the reaction's enthalpy at 298 K, in kJ/mol", "methods_and_checks": ["Single points, in Gaussian bases, on PBE0-D3(BJ) structures, with shared vibrational and spin–orbit terms. CCSD(T) is in a triple-zeta basis, with MP2's correction to quadruple zeta. A member may never have been made. The check that follows covers only the members that are marked as within it. On 25 measured binding enthalpies of neutral ligands (mostly CO on transition metals, and amines and ethers on group 13), ωB97M-V is off by a mean of 13 kJ/mol (12%), and misses the marks that were set beforehand."], "members": [{"member": "CuCp(NH3) (Z = Cp)", "note": "It's within the check.", "ωB97M-V": 137.0, "PBE0-D3(BJ)": 143.0, "r²SCAN-D4": 161.7, "ωB97M(2)": 159.6, "CCSD(T)": 158.0}, {"member": "CuCl(NH3) (Z = Cl)", "note": "It's within the check.", "ωB97M-V": 167.3, "PBE0-D3(BJ)": 173.1, "r²SCAN-D4": 191.6, "ωB97M(2)": 191.6, "CCSD(T)": 188.6}, {"member": "Cu(acac)(NH3) (Z = acac, acetylacetonato)", "note": "It's within the check.", "ωB97M-V": 111.0, "PBE0-D3(BJ)": 114.7, "r²SCAN-D4": 126.0, "ωB97M(2)": 122.9, "CCSD(T)": 119.7}, {"member": "Cu(hfac)(NH3) (Z = hfac, hexafluoroacetylacetonato)", "note": "It's within the check.", "ωB97M-V": 132.7, "PBE0-D3(BJ)": 136.8, "r²SCAN-D4": 149.4, "ωB97M(2)": 146.1, "CCSD(T)": 141.8}, {"member": "Cu(nacnac)(NH3) (Z = nacnac, N,N'-dimethyl-2,4-pentanediiminato)", "note": "It's within the check.", "ωB97M-V": 69.9, "PBE0-D3(BJ)": 70.1, "r²SCAN-D4": 73.6, "ωB97M(2)": 73.6, "CCSD(T)": 66.8}], "agreement": {"margin": 4.0, "all methods": {"on_each_member's_sign": {"agree": 5, "disagree": 0}, "on_each_pair's_order": {"agree": 10, "disagree": 0}}, "PBE0-D3(BJ) against ωB97M-V": {"on_each_member's_sign": {"agree": 5, "disagree": 0}, "on_each_pair's_order": {"agree": 10, "disagree": 0}, "mean_difference": 3.96, "mean_absolute_difference_as_percent_of_the_mean_size": 3.2, "mean_absolute_difference_in_changes_between_members_as_percent_of_their_mean_size": 6.2}, "r²SCAN-D4 against ωB97M-V": {"on_each_member's_sign": {"agree": 5, "disagree": 0}, "on_each_pair's_order": {"agree": 10, "disagree": 0}, "mean_difference": 16.9, "mean_absolute_difference_as_percent_of_the_mean_size": 13.7, "mean_absolute_difference_in_changes_between_members_as_percent_of_their_mean_size": 23.2}, "ωB97M(2) against ωB97M-V": {"on_each_member's_sign": {"agree": 5, "disagree": 0}, "on_each_pair's_order": {"agree": 10, "disagree": 0}, "mean_difference": 15.2, "mean_absolute_difference_as_percent_of_the_mean_size": 12.3, "mean_absolute_difference_in_changes_between_members_as_percent_of_their_mean_size": 23.5}, "CCSD(T) against ωB97M-V": {"on_each_member's_sign": {"agree": 5, "disagree": 0}, "on_each_pair's_order": {"agree": 10, "disagree": 0}, "mean_difference": 11.4, "mean_absolute_difference_as_percent_of_the_mean_size": 10.2, "mean_absolute_difference_in_changes_between_members_as_percent_of_their_mean_size": 27.7}}}, {"quantity": "the length of the bond that breaks, in Å", "methods_and_checks": ["Relaxed in PBE0-D3(BJ), in the DFT code. On 33 measured gas-phase bond lengths, PBE0-D3(BJ) is off by a mean of 0.009 Å (0.5%), and passes the marks that were set beforehand."], "members": [{"member": "CuCp(NH3) (Z = Cp)", "PBE0-D3(BJ)": 1.94}, {"member": "CuCl(NH3) (Z = Cl)", "PBE0-D3(BJ)": 1.914}, {"member": "Cu(acac)(NH3) (Z = acac, acetylacetonato)", "PBE0-D3(BJ)": 1.924}, {"member": "Cu(hfac)(NH3) (Z = hfac, hexafluoroacetylacetonato)", "PBE0-D3(BJ)": 1.92}, {"member": "Cu(nacnac)(NH3) (Z = nacnac, N,N'-dimethyl-2,4-pentanediiminato)", "PBE0-D3(BJ)": 2.006}]}]}